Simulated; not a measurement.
{"formula": "C6H4I2N2O2", "space_group": "P2_1/c", "property": "Bader charges", "method": {"name": "r²SCAN+rVV10, with Bader's analysis of the density", "program": "our DFT code", "known_error": "In our tests on over 100 crystals, our DFT code's and VASP's mean charges of an element differed by 0.01 e in the median, and by about 0.3 e at most, in perchlorates, where our DFT code's match a calculation with all the electrons."}, "notes": ["Sites are numbered by element in the order of the structure's list, and are given only where an element's atoms differ by 0.05 e or more.", "A Bader charge is not an oxidation state: in a salt it's usually smaller, and in an alloy it also counts how the atoms share the space.", "Our own script averages the atoms' charges, and gives any maximum of the density on a bond between two like atoms of a non-metal or metalloid to those atoms.", "The values leave out spin–orbit coupling."], "caution": "The crystal's structure or ground state is in some doubt; see the notes after the results.", "values": {"mean_charges_e": {"C": 0.06, "H": 0.26, "O": -0.48, "N": -0.42, "I": 0.19}, "charges_of_unlike_sites_e": {"C1": -0.21, "C2": 0.52, "C3": -0.2, "C4": 0.02, "C5": 0.25, "C6": -0.01, "H1": 0.43, "H2": 0.1, "H3": 0.44, "H4": 0.08, "N1": -1.23, "N2": 0.4}, "mean_basin_volumes_Å3": {"C": 10.0, "H": 5.0, "O": 16.1, "N": 10.6, "I": 44.9}}, "structure": {"cell": {"a": 7.48, "b": 12.629, "c": 10.017, "beta": 106.28}, "sites": [["C", "4e", 0.0794, 0.0219, 0.252], ["C", "4e", 0.098, 0.6503, 0.4791], ["C", "4e", 0.0976, 0.1433, 0.0663], ["C", "4e", 0.1135, 0.5341, 0.2885], ["C", "4e", 0.1804, 0.0781, 0.1787], ["C", "4e", 0.1992, 0.5965, 0.4013], ["H", "4e", 0.1209, 0.7333, 0.6581], ["H", "4e", 0.1974, 0.4936, 0.2324], ["H", "4e", 0.3235, 0.6885, 0.6369], ["H", "4e", 0.3497, 0.6035, 0.433], ["O", "4e", 0.4541, 0.5118, 0.6943], ["O", "4e", 0.4731, 0.144, 0.2873], ["N", "4e", 0.1912, 0.711, 0.5901], ["N", "4e", 0.3847, 0.0693, 0.2232], ["I", "4e", 0.1992, 0.5775, 0.9205], ["I", "4e", 0.2562, 0.2273, 0.9595]], "relaxed_in": "r²SCAN+rVV10", "starting_structure": "a measured one from the Crystallography Open Database"}, "ground_state": {"method": "r²SCAN+rVV10", "program": "our DFT code", "energy_above_hull_meV_per_atom": 479, "magnetic_order": "none"}, "notes_on_the_results": {"notes": ["The remaining notes are on the crystal's structure and ground state.", "In our tests on crystals of molecules, so narrow a gap in r²SCAN+rVV10 was typically 25 to 40% narrower than HSE06's, which may itself be too narrow."]}, "run_times": {"this_property": ["Our DFT code, r²SCAN+rVV10 single point with Bader charges (64 atoms, 48 k-points): 32 s on 16 vCPUs (AMD EPYC)."]}}